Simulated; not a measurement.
{"formula": "Sc6Cu2Ga", "space_group": "Immm", "property": "a calculation that gave no result", "of": {"calculation": "magnetocrystalline anisotropy", "settings": {"functional": "r2SCAN", "self-consistent": false}}, "method": {"name": "magnetocrystalline anisotropy, for the crystal as relaxed in r²SCAN", "program": "dft"}, "caution": "The crystal's structure or ground state is in some doubt; see the notes after the results.", "structure": {"cell": {"a": 8.872, "b": 8.946, "c": 9.205}, "sites": [["Sc", "8l", 0, 0.2126, 0.1773], ["Sc", "8m", 0.2975, 0, 0.237], ["Sc", "8n", 0.3181, 0.2779, 0], ["Cu", "4e", 0.1405, 0, 0], ["Cu", "4i", 0, 0, 0.3712], ["Ga", "2b", 0, 0.5, 0.5], ["Ga", "2d", 0.5, 0, 0.5]], "relaxed_in": "r²SCAN", "starting_structure": "a calculated one from the Alexandria database"}, "ground_state": {"method": "r²SCAN", "program": "dft", "energy_above_hull_meV_per_atom": 37, "magnetic_order": "ferromagnetic", "kind_of_order_is_decided_in_this_method": false}, "notes_on_the_results": {"notes": ["The anisotropy is not settled, since the spins' response to spin–orbit coupling could not be solved.", "The remaining notes are on the crystal's structure and ground state.", "The magnetic order is undecided, since the lowest states are too close to rank with confidence. DFT often gives a metal weak moments that the real one lacks, so this one's may not be real."]}, "run_times": {"this_calculation": ["r²SCAN single point with force-theorem magnetic anisotropy, stopped by an error (18 atoms, 108 k-points, spin-polarised): 87 s on 16 vCPUs (AMD EPYC)."]}}